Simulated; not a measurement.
{"material": "amorphous SiO₂/largely crystalline HfO₂ with an oxide layer of 75% In and 25% Sr", "family": "dipole layers between amorphous silica and largely crystalline hafnia", "design": {"dopant": "In", "codopant": "Sr", "share": 25}, "added_cations_1e14_per_cm2": {"In": 5.44, "Sr": 1.81}, "method": "Learned potentials made this structure. NEP89 quenched the two films, and PET-MAD relaxed them, and then, with every mass set to 25 u, melted the middle of the stack at 5000 K, held it at 3200 K for 4.5 ps, cooled it to 1400 K in 9 ps and then to 100 K, and relaxed it. r²SCAN at 500 eV (PAW, Γ point, dipole correction) then relaxed it for up to 12 steps, towards 0.12 eV/Å. Atoms tagged 0 stayed where the potentials put them, and those tagged 2 moved as one body. The undoped stacks' and crystalline oxides' values were calculated beforehand in the DFT code, with the same PAW files. A threshold shift is the vacuum step of a blank, which is the same stack with a layer of HfO₂, less this stack's.", "check_against_measurements": "This method missed its check: for six elements, differences between mean shifts were 0.32 V off, where 0.25 was allowed and predicting no change gives 0.44. That supports a large change's direction, and not its size. The other quantities are unchecked. No measured shift was compared for In. Measured with Sr alone, in other stacks: the most negative of five caps of unknown dose (Kirsch et al., Applied Physics Letters, 2008), whose shifts were 0.25 to 0.6 V in size (Sivasubramani et al., VLSI Symposium 2007).", "limits": "There is no silicon channel, gate metal or fixed charge, and the layer was put at the interface by hand. The potentials have no explicit long-range electrostatics. PET-MAD's energies favour large dipoles more than r²SCAN's do, so it probably exaggerates differences between layers. The slab's free faces can set its gap. The melt's height is fixed by an assumed volume for each oxide, which the added thickness mostly repeats.", "note": "This is one small glass. Its step scatters from glass to glass by 0.6 to 1.2 V, depending on the layer, so only the mean of many is a prediction. A state's shares are as the DFT code divides it among the atoms, and another division would give other shares.", "zero_of_the_shifts": "The blank only adds HfO₂ to HfO₂, which should shift nothing, yet its vacuum step lies 0.26 ± 0.05 V from that of the stack with no layer, for an unknown cause. So the zero of these shifts is unsure by about that much, and those from the blank were mostly more negative than the measured ones.", "threshold_shift_of_all_cells_V": {"mean": -0.549, "standard_error": 0.076, "cells": 127, "mean_from_the_stack_with_no_layer": -0.278}, "r2SCAN": {"vacuum_step_hafnia_less_silica_eV": -0.965, "slab_gap_eV": 3.198, "highest_filled_state_shares": {"O": 0.95, "Si": 0.0, "Hf": 0.04, "In": 0.0, "Sr": 0.0}, "lowest_empty_state_shares": {"O": 0.57, "Si": 0.03, "Hf": 0.04, "In": 0.35, "Sr": 0.02}, "threshold_shift_V": -1.038, "largest_force_left_eV_per_angstrom": 0.1, "dopants": {"In": {"effective_coordination_number": 4.87, "oxygen_bond_angstrom": 2.126, "share_of_its_oxygens_on_Si": 0.39, "share_of_its_oxygens_on_Hf": 0.52}, "Sr": {"effective_coordination_number": 5.7, "oxygen_bond_angstrom": 2.538, "share_of_its_oxygens_on_Si": 0.69, "share_of_its_oxygens_on_Hf": 0.38}}, "Si_O_Si_bridges": 42, "oxygens_on_one_Si": 12, "O_O_bonds": 0}, "structure_from_the_learned_potentials": {"cell_angstrom": [10.5, 10.5, 30.0], "elements": "O O Si O Si Si Si O O O O Si O O O O O O O Si O Si O Si O Si Si O O Si O Si O O O O O Si O O Si O Si Si O O Si O O O O Si Si O O O Si O Si O O O O O O O O Si O Si Si O Hf O O Hf O Hf O O Hf O Hf O O O O O Hf Hf O O Hf O O O O Hf O O Hf O O O O O O O Hf Hf O O O O Hf O Hf O Hf Hf O O Hf Hf Hf O O Hf O O Hf O Hf O O O O Hf O Hf O O O O In O O O O Sr In O O Sr O O In O In In O O In", "tags": "0111000110110110100101010110110110111100010001011111101100011000100111012211111112222121122112112121121111221221212222211222112122222111221121211111111111111111111", "positions_angstrom": [[1.367, 3.552, 9.38], [3.052, 5.395, 10.695], [6.748, 5.11, 9.897], [4.931, 4.277, 12.013], [2.68, 0.043, 7.585], [1.785, 3.06, 7.884], [7.221, 2.867, 6.269], [4.51, 9.25, 13.545], [8.863, 9.431, 11.342], [1.906, 1.447, 7.817], [6.327, 8.696, 11.654], [4.851, 8.38, 12.293], [5.672, 4.278, 8.972], [10.423, 8.603, 14.628], [4.564, 6.751, 12.711], [3.459, 10.0, 8.931], [3.632, 3.956, 14.175], [0.466, 3.497, 6.959], [2.461, 7.602, 8.911], [2.268, 0.4, 15.94], [6.526, 1.433, 5.868], [0.63, 7.137, 14.859], [8.234, 2.994, 7.621], [7.337, 9.791, 10.978], [9.153, 5.465, 6.891], [4.48, 5.694, 11.42], [9.918, 4.953, 16.444], [6.089, 9.77, 7.102], [6.968, 0.71, 11.688], [6.568, 1.578, 13.0], [8.081, 5.749, 9.21], [10.34, 8.822, 11.11], [0.638, 4.718, 11.477], [5.876, 3.805, 6.482], [1.884, 10.361, 14.453], [10.189, 7.2, 11.272], [5.69, 6.206, 10.496], [1.962, 4.144, 10.794], [10.291, 7.312, 8.204], [7.688, 7.738, 7.679], [4.943, 3.433, 7.792], [9.817, 0.484, 13.986], [8.811, 6.591, 8.012], [9.366, 3.856, 6.739], [3.839, 0.305, 6.437], [3.78, 8.462, 11.065], [5.399, 0.698, 6.834], [2.686, 3.022, 11.771], [9.063, 5.256, 12.869], [6.759, 5.094, 14.009], [0.92, 6.445, 13.419], [10.41, 5.914, 12.259], [7.642, 4.448, 12.806], [5.242, 8.067, 8.892], [7.346, 4.375, 11.198], [9.573, 3.51, 15.735], [3.756, 8.474, 9.463], [8.5, 3.417, 5.349], [6.584, 8.789, 8.269], [4.961, 1.929, 12.915], [9.958, 6.264, 15.516], [1.533, 9.385, 7.288], [3.312, 3.668, 7.582], [7.314, 9.8, 9.318], [6.723, 0.816, 14.455], [0.505, 9.265, 9.681], [5.182, 1.82, 8.024], [0.495, 9.913, 13.783], [7.571, 2.844, 13.187], [3.979, 3.214, 12.774], [1.046, 8.33, 8.467], [0.783, 9.458, 12.262], [8.43, 9.457, 23.116], [4.932, 0.392, 24.643], [7.056, 8.821, 15.559], [1.483, 10.331, 19.329], [1.402, 9.145, 20.989], [3.145, 7.98, 17.172], [4.905, 1.35, 20.773], [5.008, 9.161, 20.914], [10.214, 2.461, 20.588], [10.177, 5.325, 22.835], [1.425, 4.206, 23.12], [3.18, 0.069, 22.832], [3.178, 5.316, 22.825], [4.901, 6.599, 20.523], [10.18, 0.074, 22.824], [10.05, 3.642, 18.953], [1.345, 5.121, 19.187], [6.68, 6.792, 24.217], [1.428, 0.391, 24.645], [1.965, 7.249, 15.732], [4.923, 10.384, 19.252], [1.425, 2.833, 24.594], [3.078, 3.836, 18.94], [10.139, 6.265, 19.082], [4.924, 2.834, 24.598], [8.393, 5.13, 19.306], [3.177, 2.79, 22.638], [6.596, 1.005, 18.961], [6.631, 2.486, 20.509], [8.427, 5.645, 24.651], [6.908, 8.992, 18.906], [1.356, 3.913, 20.918], [1.472, 6.587, 20.698], [1.483, 1.347, 20.779], [10.178, 8.048, 22.638], [6.678, 8.046, 22.634], [6.663, 7.739, 20.526], [10.179, 6.795, 24.222], [4.929, 5.643, 24.64], [2.974, 6.458, 18.537], [10.18, 2.798, 22.637], [8.444, 3.897, 21.002], [3.18, 6.79, 24.213], [3.179, 8.042, 22.629], [10.18, 1.541, 24.218], [6.68, 0.073, 22.826], [6.68, 1.539, 24.222], [3.22, 2.503, 20.505], [8.446, 1.371, 20.647], [8.43, 0.391, 24.644], [1.429, 9.456, 23.116], [3.179, 1.539, 24.222], [10.144, 7.752, 20.512], [4.934, 3.86, 20.918], [8.428, 8.086, 24.59], [3.182, 7.607, 20.59], [4.928, 8.084, 24.587], [8.431, 2.833, 24.592], [4.928, 4.201, 23.119], [6.68, 5.321, 22.828], [8.429, 4.208, 23.122], [3.126, 8.938, 19.113], [4.714, 7.224, 16.022], [8.422, 9.183, 20.96], [1.431, 8.085, 24.588], [4.93, 9.455, 23.116], [6.789, 3.751, 18.937], [8.459, 10.434, 19.207], [1.431, 5.644, 24.646], [3.214, 1.008, 18.951], [6.674, 2.794, 22.641], [8.337, 6.63, 20.752], [4.918, 5.573, 14.793], [10.176, 9.101, 19.02], [8.526, 5.155, 17.263], [3.794, 0.941, 15.832], [5.089, 4.578, 16.727], [2.978, 3.41, 16.476], [6.461, 7.762, 17.18], [0.908, 4.776, 17.131], [4.824, 9.345, 17.313], [7.091, 3.319, 16.319], [8.564, 0.71, 17.083], [10.338, 1.068, 18.959], [8.463, 10.24, 15.259], [1.379, 1.664, 16.371], [4.95, 5.018, 18.925], [10.105, 2.157, 17.187], [6.681, 6.416, 18.736], [1.965, 9.731, 17.051], [5.218, 10.002, 15.272]]}, "structure_after_r2SCAN": {"cell_angstrom": [10.5, 10.5, 30.0], "elements": "O O Si O Si Si Si O O O O Si O O O O O O O Si O Si O Si O Si Si O O Si O Si O O O O O Si O O Si O Si Si O O Si O O O O Si Si O O O Si O Si O O O O O O O O Si O Si Si O Hf O O Hf O Hf O O Hf O Hf O O O O O Hf Hf O O Hf O O O O Hf O O Hf O O O O O O O Hf Hf O O O O Hf O Hf O Hf Hf O O Hf Hf Hf O O Hf O O Hf O Hf O O O O Hf O Hf O O O O In O O O O Sr In O O Sr O O In O In In O O In", "tags": "0111000110110110100101010110110110111100010001011111101100011000100111012211111112222121122112112121121111221221212222211222112122222111221121211111111111111111111", "positions_angstrom": [[1.367, 3.552, 9.38], [3.057, 5.364, 10.687], [6.76, 5.09, 9.892], [4.946, 4.227, 11.962], [2.68, 0.043, 7.585], [1.785, 3.06, 7.884], [7.221, 2.867, 6.269], [4.537, 9.2, 13.535], [8.864, 9.34, 11.336], [1.906, 1.447, 7.817], [6.334, 8.65, 11.632], [4.858, 8.331, 12.278], [5.672, 4.278, 8.972], [10.443, 8.524, 14.636], [4.565, 6.707, 12.683], [3.459, 10.0, 8.931], [3.615, 3.881, 14.092], [0.466, 3.497, 6.959], [2.461, 7.602, 8.911], [2.301, 0.266, 15.908], [6.526, 1.433, 5.868], [0.628, 7.039, 14.83], [8.234, 2.994, 7.621], [7.353, 9.743, 10.974], [9.153, 5.465, 6.891], [4.492, 5.654, 11.401], [9.921, 4.783, 16.338], [6.089, 9.77, 7.102], [7.01, 0.661, 11.684], [6.597, 1.528, 12.985], [8.081, 5.749, 9.21], [10.347, 8.759, 11.092], [0.66, 4.642, 11.497], [5.876, 3.805, 6.482], [1.928, 10.258, 14.407], [10.217, 7.13, 11.195], [5.71, 6.185, 10.495], [1.98, 4.105, 10.788], [10.291, 7.312, 8.204], [7.688, 7.738, 7.679], [4.943, 3.433, 7.792], [9.853, 0.399, 13.948], [8.811, 6.591, 8.012], [9.366, 3.856, 6.739], [3.839, 0.305, 6.437], [3.781, 8.451, 11.06], [5.399, 0.698, 6.834], [2.722, 2.946, 11.694], [9.065, 5.232, 12.818], [6.77, 5.054, 13.945], [0.922, 6.414, 13.366], [10.421, 5.867, 12.214], [7.664, 4.398, 12.766], [5.242, 8.067, 8.892], [7.361, 4.311, 11.16], [9.596, 3.347, 15.613], [3.756, 8.474, 9.463], [8.5, 3.417, 5.349], [6.584, 8.789, 8.269], [4.997, 1.878, 12.875], [9.966, 6.14, 15.468], [1.533, 9.385, 7.288], [3.312, 3.668, 7.582], [7.314, 9.8, 9.318], [6.748, 0.773, 14.443], [0.505, 9.265, 9.681], [5.182, 1.82, 8.024], [0.524, 9.82, 13.766], [7.593, 2.799, 13.164], [4.002, 3.145, 12.702], [1.046, 8.33, 8.467], [0.8, 9.346, 12.252], [8.436, 9.18, 23.015], [4.938, 0.116, 24.542], [7.067, 8.693, 15.463], [1.481, 10.112, 19.243], [1.407, 8.888, 20.884], [3.174, 7.799, 17.103], [4.907, 1.113, 20.693], [5.021, 8.908, 20.82], [10.221, 2.222, 20.49], [10.184, 5.048, 22.734], [1.432, 3.929, 23.019], [3.186, -0.208, 22.731], [3.185, 5.039, 22.724], [4.907, 6.356, 20.41], [10.186, -0.203, 22.723], [10.055, 3.424, 18.851], [1.352, 4.902, 19.099], [6.686, 6.515, 24.116], [1.434, 0.114, 24.544], [1.981, 7.099, 15.671], [4.914, 10.169, 19.189], [1.432, 2.556, 24.493], [3.081, 3.625, 18.84], [10.144, 6.044, 18.995], [4.931, 2.558, 24.497], [8.402, 4.899, 19.209], [3.184, 2.514, 22.537], [6.598, 0.767, 18.882], [6.644, 2.24, 20.41], [8.433, 5.368, 24.55], [6.948, 8.754, 18.805], [1.361, 3.66, 20.812], [1.487, 6.335, 20.606], [1.483, 1.097, 20.692], [10.185, 7.771, 22.536], [6.685, 7.769, 22.533], [6.676, 7.497, 20.423], [10.186, 6.518, 24.122], [4.936, 5.366, 24.538], [2.97, 6.253, 18.43], [10.186, 2.521, 22.536], [8.454, 3.643, 20.895], [3.186, 6.513, 24.112], [3.186, 7.765, 22.528], [10.187, 1.264, 24.117], [6.687, -0.204, 22.726], [6.686, 1.262, 24.121], [3.218, 2.271, 20.402], [8.46, 1.12, 20.556], [8.437, 0.114, 24.543], [1.435, 9.179, 23.015], [3.186, 1.262, 24.121], [10.149, 7.521, 20.412], [4.946, 3.613, 20.803], [8.435, 7.81, 24.489], [3.189, 7.367, 20.49], [4.935, 7.807, 24.486], [8.438, 2.556, 24.491], [4.935, 3.925, 23.018], [6.686, 5.044, 22.727], [8.436, 3.931, 23.021], [3.142, 8.728, 19.032], [4.743, 7.054, 15.98], [8.434, 8.931, 20.857], [1.438, 7.808, 24.488], [4.937, 9.179, 23.015], [6.813, 3.51, 18.825], [8.471, 10.209, 19.109], [1.438, 5.367, 24.545], [3.217, 0.796, 18.872], [6.68, 2.517, 22.54], [8.334, 6.379, 20.656], [4.931, 5.431, 14.756], [10.191, 8.874, 18.916], [8.526, 4.955, 17.161], [3.818, 0.839, 15.813], [5.111, 4.359, 16.631], [2.95, 3.285, 16.364], [6.514, 7.58, 17.076], [0.902, 4.604, 17.036], [4.85, 9.181, 17.241], [7.104, 3.093, 16.204], [8.56, 0.549, 17.003], [10.344, 0.847, 18.86], [8.482, 10.098, 15.17], [1.394, 1.511, 16.343], [4.972, 4.79, 18.814], [10.102, 1.993, 17.102], [6.688, 6.194, 18.628], [2.001, 9.568, 16.978], [5.26, 9.925, 15.263]]}, "run_times": ["melt and quench of 2 cells with the learned potential PET-MAD, 64 runs (163 atoms): 2,027 to 4,912 s each on 4 vCPUs (AMD EPYC, Intel Xeon).", "r²SCAN relaxation, 127 runs (163 atoms): 136 to 1,043 s each on 16 vCPUs (AMD EPYC, Intel Xeon).", "HSE06 single point, 4 runs (163 atoms): 420 to 833 s each on 16 vCPUs (AMD EPYC, Intel Xeon)."]}